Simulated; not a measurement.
{"formula": "Sr3InRhO6", "space_group": "R-3c", "property": "band gap", "method": {"name": "HSE06, without phonons or spin–orbit coupling, but for the values that name the coupling", "program": "dft", "known_error": "In our tests on 13 compounds of Ru, Rh or Os without moments, to which it gave under 2.3 eV, HSE06's gap was always wider than the measured one, by 0.35 eV on average."}, "notes": ["If this gap lies between the filled and the empty d levels of Rh, excitations within that shell can absorb light far below it.", "Coordinates of k are in the reciprocal axes of the conventional cell."], "values": {"band_gap_eV": 3.31, "gap_type": "indirect", "valence_top_at": "zone-boundary point k = (0.5, 0.5, 0)", "conduction_bottom_at": "Γ", "least_direct_gap_eV": 3.44, "least_direct_gap_at": "Γ", "band_gap_with_spin_orbit_eV": 3.28}, "structure": {"cell": {"a": 9.632, "c": 11.426}, "sites": [["Sr", "18e", 0.3692, 0, 0.25], ["In", "6a", 0, 0, 0.25], ["Rh", "6b", 0, 0, 0], ["O", "36f", 0.0206, 0.1748, 0.385]], "relaxed_in": "r²SCAN", "starting_structure": "a calculated one from the Materials Project"}, "ground_state": {"method": "r²SCAN", "program": "dft", "energy_above_hull_meV_per_atom": 0, "band_gap_eV": 2.16, "magnetic_order": "none"}, "notes_on_the_results": {"notes": ["The gap with spin–orbit coupling is HSE06's, less the 0.03 eV that the coupling takes from the gap in r²SCAN on this structure."]}, "run_times": {"this_property": ["HSE06 single point (22 atoms, 32 k-points): 62 s on 16 vCPUs (Intel Xeon).", "r²SCAN+SOC single point with band energies (22 atoms, 32 k-points, with a search for the band edges): 2.4 min on 16 vCPUs (AMD EPYC).", "Together these used 55 vCPU-minutes.", "Of these, the runs added for a study of the band edges with spin–orbit coupling used 38 vCPU-minutes."]}}